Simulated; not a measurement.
{"fragment": "cyclo[CH2CH2CH2CH2CH2]", "formula": "C5H10", "face": "Rh(211)", "about": "Part of a network of reactions for the thermal atomic layer deposition of Rh on itself. The slab was cut from the crystal at rev-vdW-DF2's lattice (a = 3.811 Å), and is 8.4 Å thick, with its lowest 50% of atoms held. It has (111) terraces three atoms wide, between (100) steps. In rev-vdW-DF2's tests of this slab with Cl, CO and an adatom, a finer k-mesh than the energies' moved an energy of adsorption by up to 0.02 eV (1.3%), a wider cell (where the site was the same) by 0.006 eV (0.4%), and more held layers by 0.03 eV (1.7%), where the percentages are of those energies' mean size. The clean slab has no moment in rev-vdW-DF2, but r²SCAN+rVV10 has a magnetic state that is 2 meV an atom lower, which isn't used.", "method": "Plane-wave PAW DFT. rev-vdW-DF2 made the structures and vibrations, from starts that learned potentials proposed, and r²SCAN+rVV10, optB88-vdW and RPBE are single points on those structures. optB88-vdW is close kin to rev-vdW-DF2, so their agreement shows little, and RPBE has no dispersion, so it binds large fragments too weakly. A star marks what is adsorbed. Each fragment is alone in its cell on a clean face, where a film that grows is crowded and rough. Energies are electronic, with no zero-point energy unless they say so. The slab is Rh72, with its lowest 36 atoms held, in a cell of 1.07 nm² by 25 Å, with a dipole correction. Its k-mesh is 2×2 shifted for structures and 3×3 for energies, which are extrapolated from a Gaussian smearing of 0.2 eV. Each energy had a search for lower electronic states. rev-vdW-DF2's also tested for a magnet, and the other methods have spin only where it found one. Free molecules and solids were relaxed in rev-vdW-DF2 too, in cells and meshes of their own, and each method has one cutoff for them and the slab. Atoms count as bonded within 1.22 times the sum of their covalent radii plus 0.1 Å, and hollows of different stacking aren't told apart. Wavenumbers are with the slab held still, so by the reduced mass the stretch of a bond to one of its atoms is too low, by up to about half where that atom is much the lighter.", "search": "The learned potential PET-MAD relaxed 112 starts, which were made by docking it at random sites. It then tried 96 changes to the lowest. Another learned potential relaxed 144 more starts. DFT relaxed 5 of the proposed structures.", "known_errors": ["Against 9 binding energies of H, O and small molecules on Ru, Rh and Ir, derived from measurements, the mean absolute error was 0.33 eV (29% of the mean size) in rev-vdW-DF2, 0.49 (43%) in r²SCAN+rVV10, 0.33 (29%) in optB88-vdW and 0.29 (25%) in RPBE. In rev-vdW-DF2, all of them were too strong. RPBE's error is mostly that of NH₃ and two alkanes, which it binds too weakly or not at all. In rev-vdW-DF2, 7 differences between them of over 0.2 eV (0.61 on average) were 25% off, and 100% had the right sign. So rev-vdW-DF2 missed our pass mark (0.2 eV and 25%, with differences under 50% off and 85% right in sign). Trends between faces are barely tested. No measured case had a halogen, a precursor or a large ligand, or was on Mo or a compound.", "A random 75 early fragments were searched again, about three times as hard and from another seed. In rev-vdW-DF2 that found a state over 0.1 eV lower (3% of a mean formation energy) in 6 of them, by at most 0.8 eV. The larger ones among them had had about 50 to 65 starts on PET-MAD, where later ones have 112."], "adsorption_energy_eV": {"reaction": "cyclo[CH2CH2CH2CH2CH2](g) → cyclo[CH2CH2CH2CH2CH2]*", "rev-vdW-DF2": -0.7, "r²SCAN+rVV10": -0.89, "optB88-vdW": -0.78, "RPBE": 0.26, "range": "1.15 eV, 175% of their mean size (0.19 eV without RPBE)", "signs": "differ, but only by RPBE's"}, "formation_energy_eV": {"reaction": "5 CH4(g) → cyclo[CH2CH2CH2CH2CH2]* + 5 H2(g)", "rev-vdW-DF2": 2.76, "r²SCAN+rVV10": 3.04, "optB88-vdW": 2.7, "RPBE": 4.36, "range": "1.66 eV, 52% of their mean size (0.34 eV without RPBE)", "signs": "agree"}, "desorption": {"about": "Whole, by detailed balance with an ideal gas, assuming that every collision sticks with no barrier, on 15 sites a nm². It may react sooner. The adsorbate's atoms vibrate harmonically on a rigid slab, with imaginary modes and those under 50 cm⁻¹ raised to that, which understates the entropy of what is loosely bound.", "°C": [200, 300, 400], "rev-vdW-DF2_zero_point_change_on_adsorbing_eV": -0.07, "free_energy_of_adsorption_at_10_Pa_eV": {"rev-vdW-DF2": [0.46, 0.7, 0.94], "r²SCAN+rVV10": [0.26, 0.51, 0.75], "optB88-vdW": [0.37, 0.62, 0.86]}, "log10_rate_constant_per_s": {"rev-vdW-DF2": [8.8, 10.1, 11.0], "r²SCAN+rVV10": [6.8, 8.4, 9.5], "optB88-vdW": [8.0, 9.4, 10.4], "range": [2.0, 1.7, 1.5]}, "unbound_at_this_structure_or_too_weakly_bound_for_a_rate_in": ["RPBE"]}, "in_rev-vdW-DF2": {"bonded": "no bond to the slab", "bonds_to_the_slab_Å": "none, and the nearest contact is 2.08 Å", "own_bonds_Å": {"C1–C4": 1.54, "C4–C7": 1.54, "C7–C10": 1.53, "C1–C13": 1.54, "C10–C13": 1.53}, "bader_charge_e": 0.04, "bader_charges_e": {"C1": 0.03, "C4": 0.03, "C7": 0.04, "C10": 0.03, "C13": 0.04}, "work_function_eV": {"clean": 5.15, "with_it": 4.51}, "largest_move_of_a_slab_atom_Å": 0.02, "wavenumbers_cm-1": "40 45 62 85 89 152 201 280 527 599 688 782 832 875 876 895 913 930 1014 1022 1117 1137 1140 1161 1177 1233 1237 1265 1285 1298 1366 1374 1383 1421 1436 2589 2602 2672 2927 2931 2973 2975 2983 2984 2999", "poses_and_their_eV_above_it_on_the_structures_mesh": [["no bond to the slab", 0.0], ["no bond to the slab", 0.02], ["H to 1 Rh", 0.03]], "structure_Å": "C1 0.00 0.00 3.00; H2 0.72 0.19 3.81; H3 0.61 0.13 2.06; C4 -1.20 0.97 3.00; H5 -1.15 1.72 3.80; H6 -1.22 1.58 2.05; C7 -2.46 0.09 3.07; H8 -2.77 -0.04 4.12; H9 -3.32 0.53 2.53; C10 -2.01 -1.25 2.50; H11 -2.69 -2.09 2.72; H12 -1.98 -1.19 1.38; C13 -0.59 -1.42 3.04; H14 -0.64 -1.78 4.08; H15 0.01 -2.15 2.47"}, "run_times": ["a search for a fragment's poses with the learned potential PET-MAD (87 atoms): 767 s on 16 vCPUs (Intel Xeon).", "relaxations with a learned potential, and not DFT (87 atoms): 31 s on one shared H100.", "rev-vdW-DF2 relaxation of a slab, 6 runs (72 to 87 atoms): 34 to 669 s each on 16 vCPUs (AMD EPYC, Intel Xeon).", "rev-vdW-DF2 single point on a slab, with a search for lower electronic states, 3 runs (72 to 87 atoms): 25 to 374 s each on 16 vCPUs (AMD EPYC).", "r²SCAN+rVV10 single point on a slab, with a search for lower electronic states, 2 runs (72 to 87 atoms): 122 to 369 s each on 16 vCPUs (AMD EPYC, Intel Xeon).", "optB88-vdW single point on a slab, with a search for lower electronic states, 2 runs (72 to 87 atoms): 38 to 218 s each on 16 vCPUs (AMD EPYC, Intel Xeon).", "RPBE single point on a slab, with a search for lower electronic states, 2 runs (72 to 87 atoms): 29 to 46 s each on 16 vCPUs (AMD EPYC).", "rev-vdW-DF2 force constants of an adsorbate by finite differences in the DFT code, 3 runs (87 atoms): 568 to 653 s each on 16 vCPUs (AMD EPYC)."]}